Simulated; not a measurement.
{"formula": "SrMnPu2N4", "space_group": "Cmcm", "property": "relaxed structure and formation energy", "method": {"name": "r²SCAN", "program": "dft", "known_error": "On compounds of Pa to Cm in our tests, with or without rVV10, it missed over 50 measured formation enthalpies by 0.07 to 0.08 eV per atom and 147 volumes by 2.2% on average."}, "notes": ["A learned potential took the relaxation's first steps, and DFT finished it. No distortion of lower symmetry was looked for, except any that an order of spins or orbitals brings, so the crystal may be unstable against one.", "The values with spin–orbit coupling rest on a further run, with no atom moved and the spins started along c. All the others leave it out. With Pa to Cm we haven't tested the coupling's effect on the formation energy against measurement, and it can differ much between functionals and between programs.", "The hull is built from a list of measured and predicted phases of these elements, in the same method. Most of those were relaxed by a learned potential and then loosely by DFT, which in a few left the potential's cell as it was.", "In our tests the cohesive energies of 22 transition metals missed by 0.4 eV per atom on average, and a compound carries its elements' errors in proportion.", "In our tests the cohesive energies of Th to Cm missed by up to 1 eV per atom.", "The density takes Pu's mass number as 244.", "A label such as N1 counts that element's sites, in the structure's order.", "Our list of phases has no other structure of this formula, so none was compared.", "A partly filled 5f shell has several states in r²SCAN, and a calculation can end in one that is up to 0.1 eV per atom above the lowest, with another gap and another ranking of the magnetic orders.", "The moments on plutonium are the spins alone, without the orbital moment, which opposes the spin and is usually as large or larger. The real moments on plutonium, and their order, may be quite different, or they may vanish.", "Plutonium has no stable isotope, so this crystal is radioactive.", "r²SCAN can choose the wrong magnetic order, or give one to a crystal that really has none."], "caution": "Some of these results are doubtful; see the notes after them.", "structure": {"cell": {"a": 3.522, "b": 11.741, "c": 11.738}, "sites": [["Sr", "4c", 0, 0.0962, 0.25], ["Mn", "4c", 0, 0.8294, 0.25], ["Pu", "8f", 0, 0.3688, 0.0499], ["N", "4a", 0, 0, 0], ["N", "4c", 0, 0.4184, 0.25], ["N", "8f", 0, 0.2581, 0.6099]], "relaxed_in": "r²SCAN", "before_relaxation": {"source": "a calculated one from the Alexandria database", "space_group": "Cmcm", "cell": {"a": 3.49, "b": 11.782, "c": 11.625}, "sites": [["Sr", "4c", 0, 0.0941, 0.25], ["Mn", "4c", 0, 0.8275, 0.25], ["Pu", "8f", 0, 0.3695, 0.0484], ["N", "4a", 0, 0, 0], ["N", "4c", 0, 0.4039, 0.25], ["N", "8f", 0, 0.2539, 0.6123]]}}, "values": {"formation_energy_eV_per_atom": -1.227, "energy_above_hull_meV_per_atom": 46, "cohesive_energy_eV_per_atom": 5.06, "band_gap_eV": 0.43, "gap_is_direct": true, "least_direct_gap_eV": 0.43, "density_g_per_cm3": 9.4, "volume_Å3_per_atom": 15.17, "magnetic_order": "antiferromagnetic", "kind_of_order_is_decided_in_this_method": true, "net_moment_μB_per_formula_unit": 0.0, "formation_energy_with_spin_orbit_eV_per_atom": -1.262, "band_gap_with_spin_orbit_eV": 0.36, "dimensions_of_bonding": 3, "is_polar": false, "nearest_neighbours_Å": {"Mn–N": 1.94, "Pu–N": 2.28, "Sr–N": 2.73}, "neighbours": {"Sr": "8 N (2 at 2.73, 4 at 2.95 and 2 at 3.14 Å) and 1 Mn at 3.13 Å", "Mn": "4 N (2 at 1.94 and 2 at 2.05 Å) and 4 Pu at 2.97 Å [MnN₄ tetrahedron, angles 106 to 119°]", "Pu": "6 N (1 at 2.28, 4 at 2.41 and 1 at 2.42 Å), 2 Mn at 2.97 Å and 5 Pu (1 at 3.30, 2 at 3.50 and 2 at 3.52 Å) [PuN₆ octahedron, angles 82 to 99°]", "N1": "4 Pu at 2.41 Å and 2 Sr at 3.14 Å", "N2": "2 Mn at 2.05 Å (119° apart), 2 Pu at 2.42 Å and 2 Sr at 2.73 Å", "N3": "1 Mn at 1.94 Å, 3 Pu (1 at 2.28 and 2 at 2.41 Å) and 2 Sr at 2.95 Å"}, "shortest_distances_of_other_pairs_Å": {"Sr–Sr": 3.52, "Mn–Mn": 3.52, "Sr–Pu": 3.96}, "lowest_mixture_of_other_formulas": [{"formula": "MnPu2N3", "space_group": "Immm", "share_of_atoms": 0.562, "formation_energy_eV_per_atom": -1.365, "structure_is_by_analogy": true}, {"formula": "SrPuN2", "space_group": "R-3m", "share_of_atoms": 0.25, "formation_energy_eV_per_atom": -1.328, "structure_is_by_analogy": true}, {"formula": "Sr2MnN3", "space_group": "P-1", "share_of_atoms": 0.188, "formation_energy_eV_per_atom": -0.923, "structure_is_by_analogy": true}], "energy_above_that_mixture_meV_per_atom": 46}, "notes_on_the_results": {"notes": ["Through its 8 N, Sr shares faces with 2 Sr, edges with 3 Mn and 10 Pu, and corners with 2 Sr, 2 Mn and 4 Pu. Through its 4 N, Mn shares edges with 3 Sr and 4 Pu, and corners with 2 Sr, 2 Mn (Mn–N–Mn 119°) and 2 Pu. Through its 6 N, Pu shares edges with 5 Sr, 2 Mn and 5 Pu, and corners with 2 Sr, 1 Mn and 3 Pu (Pu–N–Pu 152 to 180°).", "The formation energy is relative to fcc Sr (ferromagnetic in r²SCAN, unlike the real metal; the moments lower that metal by about 8 meV per Sr atom), antiferromagnetic δ-Mn (lower in r²SCAN than its usual form), distorted δ-Pu (not its usual form, antiferromagnetic in r²SCAN, unlike the real metal) and N₂ molecules.", "In its magnetic order, a distortion shifts atoms by up to 0.03 Å, which is averaged out in the structure that is given. Before that averaging, Mn has 4 N (2 at 1.94, 1 at 2.01 and 1 at 2.08 Å).", "Its gap is called direct or indirect in the zone of the magnetic cell, which is twice as large as the crystal's primitive cell and folds its bands. r²SCAN puts the filled 5f levels of plutonium too high and the empty ones too low, so the real gap may be much wider than r²SCAN's.", "Spin–orbit coupling changes the gap by at most a third, and on average narrows the direct gaps by under a third of the least one, so the bands are taken not to be inverted by it. Its band edges weren't searched for again with spin–orbit coupling, so its gap with that may be too wide."]}, "run_times": {"relaxation_and_ground_state": ["The learned potential PET-OMat, first guess at the structure, which DFT may not use (16 atoms): 10 s on 4 vCPUs (AMD EPYC).", "r²SCAN single point (16 atoms, 48 k-points, spin-polarised): 2.1 min on 4 vCPUs (Intel Xeon).", "r²SCAN single point, 26 runs (spin-polarised): from 28 s (16 atoms, 192 k-points, light settings) to 5.2 min (32 atoms, 90 k-points) on 16 vCPUs, summing to 59 min.", "r²SCAN single point, 2 runs (32 atoms, 96 k-points, spin-polarised, light settings): 13 to 17 min each on 32 vCPUs (Intel Xeon).", "r²SCAN relaxation, 5 runs (spin-polarised): from 6.3 min (32 atoms, 90 k-points, 2 steps) to 34 min (16 atoms, 192 k-points, 9 steps) on 16 vCPUs (Intel Xeon), summing to 71 min.", "r²SCAN relaxation (32 atoms, 90 k-points, spin-polarised, 20 steps): 2.0 h on 32 vCPUs (Intel Xeon).", "r²SCAN relaxation, with its SCF unconverged, 2 runs (spin-polarised): 5.4 min (16 atoms, 192 k-points) and 6.2 min (32 atoms, 90 k-points) on 16 vCPUs.", "r²SCAN single point, with its SCF unconverged (32 atoms, 96 k-points, spin-polarised, light settings): 10 min on 16 vCPUs (Intel Xeon).", "r²SCAN single point with band energies, 3 runs (32 atoms, spin-polarised): from 2.1 min (32 k-points, bands at 15 k-points) to 6.3 min (90 k-points, bands at 110 k-points) on 16 vCPUs (Intel Xeon), summing to 13 min.", "r²SCAN+SOC single point with band energies (32 atoms, 32 k-points, bands at 15 k-points): 17 min on 16 vCPUs (Intel Xeon).", "Together these used 129 vCPU-hours."]}}